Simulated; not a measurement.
{"formula": "K4RhIr3Se8", "space_group": "R-3m", "property": "orbital make-up of the electronic states", "method": {"name": "r²SCAN, with Löwdin's projections of the states", "program": "our DFT code", "known_error": "In our tests on 61 crystals, our DFT code and VASP agreed within 0.05 eV on a centre and 1 point on a share nine times in ten, but another choice of orbitals often changes a share by 10 to 60% of itself, and typically moves a centre by 0.1 eV, or by 0.3 for an early metal's d and 0.7 for a metal's p."}, "notes": ["Our DFT code projects the states on free atoms' orbitals, made orthogonal by Löwdin's method, and our own script averages over energy, so counts and shares are approximate.", "A shell's centre is the mean energy of the middle 80% of its filled states, over all its element's atoms, and its marks are the means around their 10% and 90% points. Its count includes its share of the bonds, so a formally empty shell has one too.", "Energies are from the valence-band top, and states are counted down to −12 eV, or −17 for K 3p and Se 4p. A shell may have gaps between its marks, so its centre is a mean and needn't be a level. Weight in a distant band can pull a mark far out, and the centre too.", "The shares of the highest filled and the lowest empty state are means over any states that are degenerate with them. Those within 0.3 eV can differ, since a flatter band nearby can outweigh that state.", "The rest of the states lies in shells that aren't named, such as most elements' outer s, or in no orbital, as between the atoms. Most metals' empty p shells aren't projected on, so their neighbours' counts and shares take in part of that weight.", "These states are calculated without spin–orbit coupling, which would split Ir 5d and Se 4p."], "values": {"filled_shells": {"K 3p": {"electrons_per_atom": 6.0, "centre_eV": -14.65, "lower_mark_eV": -14.9, "upper_mark_eV": -14.2}, "Rh 4d": {"electrons_per_atom": 8.0, "centre_eV": -2.3, "lower_mark_eV": -4.7, "upper_mark_eV": -0.8}, "Ir 5d": {"electrons_per_atom": 7.7, "centre_eV": -2.36, "lower_mark_eV": -5.0, "upper_mark_eV": -0.5}, "Se 4p": {"electrons_per_atom": 4.6, "centre_eV": -3.35, "lower_mark_eV": -5.5, "upper_mark_eV": -0.8}}, "shares_within_0.3_eV_of_the_valence_band_top_percent": {"Ir 5d": 47, "Se 4p": 43, "Rh 4d": 5, "the rest": 5}, "shares_within_0.3_eV_of_the_conduction_band_bottom_percent": {"Rh 4d": 37, "Se 4p": 33, "Ir 5d": 7, "the rest": 22}, "shares_of_the_highest_filled_state_percent": {"Ir 5d": 45, "Se 4p": 44, "Rh 4d": 8, "the rest": 3}, "shares_of_the_lowest_empty_state_percent": {"Rh 4d": 37, "Se 4p": 26, "Ir 5d": 10, "the rest": 27}}, "structure": {"cell": {"a": 7.74, "c": 21.167}, "sites": [["K", "3a", 0, 0, 0], ["K", "9e", 0.5, 0, 0], ["Rh", "3b", 0, 0, 0.5], ["Ir", "9d", 0.5, 0, 0.5], ["Se", "6c", 0, 0, 0.2231], ["Se", "18h", 0.1664, 0.8336, 0.11]], "relaxed_in": "r²SCAN", "starting_structure": "a calculated one from the Alexandria database"}, "ground_state": {"method": "r²SCAN", "program": "our DFT code", "energy_above_hull_meV_per_atom": 4, "magnetic_order": "none"}, "notes_on_the_results": {"notes": ["The highest energy at which K 3p holds most of the states is −14.34 eV, with no empty range between that and the next filled states.", "The remaining notes are on the crystal's structure and ground state.", "At its size, the gap in r²SCAN is typically 20 to 40% too narrow, by our tests, and can be under half the real one."]}, "run_times": {"this_property": ["Our DFT code, r²SCAN single point with density of states (16 atoms, 4×4×4 k-mesh, 9×9×9 k-mesh for the density of states): 60 s on 16 vCPUs (Intel Xeon)."]}}